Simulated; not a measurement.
{"formula": "Cu3TaSe3S", "space_group": "R3m", "property": "electronic permittivity and Born charges", "method": {"name": "HSE06 perturbation theory, with the ions held, on the structure from r²SCAN", "program": "dft", "known_error": "In our tests of HSE06 on 19 crystals without moments, the electronic permittivity was typically 2% from the measured one, and at worst 35% too low."}, "notes": ["The indices and the reflectance, at normal incidence, hold well below the gap and above the vibrations, and the polarisability is by Clausius and Mossotti's relation. A single permittivity is a mean over directions, and the single index and the reflectance follow from the mean electronic permittivity. The principal indices are listed lowest first, and the birefringence is their spread.", "Tensors have x along a and y in the plane of a and b, and a Born tensor is that of the atom at its site's listed position, with a row for each direction of the field.", "The structure's stability wasn't tested in HSE06.", "The values leave out spin–orbit coupling.", "The remaining notes are on the crystal's structure and ground state.", "r²SCAN puts Cu's and Ag's filled d levels too high, so such a compound's gap is typically 0.6 to 1.1 eV too narrow, and can close."], "structure": {"cell": {"a": 7.89, "c": 9.894}, "sites": [["Cu", "9b", 0.1637, 0.8363, 0], ["Ta", "3a", 0, 0, 0.1703], ["Se", "9b", 0.1689, 0.8311, 0.25], ["S", "3a", 0, 0, 0.9368]], "relaxed_in": "r²SCAN", "starting_structure": "a calculated one from the Materials Project"}, "values": {"electronic_permittivity": 5.78, "refractive_index": 2.41, "principal_refractive_indices": [2.389, 2.413, 2.413], "birefringence": 0.025, "reflectance_below_the_gap": 0.17, "electronic_polarisability_Å3_per_formula_unit": 26.1, "electronic_permittivity_tensor": [[5.82, 0, 0], [0, 5.82, 0], [0, 0, 5.71]], "born_charges_e": [{"site": "Cu", "mean": 0.32, "tensor": [[0.25, 0.08, 0.03], [0.08, 0.35, -0.02], [0.07, -0.04, 0.37]]}, {"site": "Ta", "mean": 2.04, "tensor": [[2.0, 0, 0], [0, 2.0, 0], [0, 0, 2.14]]}, {"site": "Se", "mean": -0.73, "tensor": [[-1.15, 0.5, -0.33], [0.5, -0.57, 0.19], [-0.32, 0.19, -0.48]]}, {"site": "S", "mean": -0.82, "tensor": [[-0.33, 0, 0], [0, -0.33, 0], [0, 0, -1.8]]}]}, "ground_state": {"method": "r²SCAN", "program": "dft", "energy_above_hull_meV_per_atom": 0, "magnetic_order": "none"}, "run_times": {"this_property": ["HSE06 single point (8 atoms, 32 k-points): 17 s on 16 vCPUs (AMD EPYC).", "HSE06 DFPT permittivity and Born charges with their ground state (8 atoms, 32 k-points, further k-points of its own for the field's response): 2.0 min on 16 vCPUs (AMD EPYC).", "Together these used 36 vCPU-minutes."]}}